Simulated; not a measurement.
{"formula": "CeMn2Si2", "space_group": "I4/mmm", "property": "phonon-limited electrical resistivity", "method": {"name": "An attempt at harmonic phonons and their coupling to each spin's electrons by linear response in PBEsol, without spin–orbit coupling", "program": "dft", "known_error": "It leaves out magnons and disorder of the spins, and in our tests it gave 0.24 to 0.79 times the measured resistivities of seven magnets that are ordered at 300 K, and Fe's current a polarisation of 21%, against 77% measured in a film (arXiv:2412.20531), but no crystal in those tests has f electrons among its bands."}, "notes": ["It's in PBEsol since we don't run r²SCAN's linear response on magnets.", "The remaining notes are on the crystal's structure and ground state.", "r²SCAN leaves the 4f electron of trivalent Ce at the Fermi level, which can make an insulator a metal. A partly filled 4f shell has several states in r²SCAN, and a calculation can end in one that is up to 0.1 eV per atom above the lowest.", "r²SCAN can give a metal moments that are too large, or that the real one lacks, and can choose the wrong order.", "r²SCAN's large moments on Mn made several metals' volumes over 5% too large in our tests."], "caution": "Some of these results are doubtful; see the notes after them.", "values": {"resistivity_300K_microohm_cm": null}, "structure": {"cell": {"a": 4.134, "c": 10.425}, "sites": [["Ce", "2a", 0, 0, 0], ["Mn", "4d", 0, 0.5, 0.25], ["Si", "4e", 0, 0, 0.3827]], "relaxed_in": "r²SCAN", "starting_structure": "a calculated one from the Materials Project"}, "measured": ["The measured Néel temperature of its Mn atoms is about 384 K, by neutron diffraction, on a powder (Md Din et al., Scientific Reports, 2015)."], "ground_state": {"method": "r²SCAN", "program": "dft", "energy_above_hull_meV_per_atom": 0, "magnetic_order": "ferrimagnetic", "kind_of_order_is_decided_in_this_method": false}, "notes_on_the_results": {"notes": ["No value is given. PBEsol loses or turns 48% of its moments, so the response would be of another state than the ground state's. Either state may be the real one. PBEsol treats the f electrons of Ce as ordinary band electrons, which is wrong where they are nearly localised.", "In PBEsol it has an imaginary harmonic phonon, of 12.4i meV at q = (0.25, 0.25, 0.5) in the reciprocal axes of the cell that is given. In this magnetic order the crystal may distort, or be held by its atoms' own motion, or the functional may be wrong. In that phonon, Si has 80% of the atoms' mean square displacement and Mn 14%. That displacement is 97% in the plane of a and b. Of the mean square motion between Si and its nearest neighbours (Mn and Si), 17% is along the bonds and the rest across them. The run stops at the first phonon past about 2.5i meV, so any that it hadn't reached may be more strongly imaginary.", "The run wasn't on the structure given, but on the one to which it relaxes again in PBEsol.", "The remaining notes are on the crystal's structure and ground state.", "The magnetic order is undecided, since the lowest states are too close to rank with confidence."]}, "run_times": {"this_property": ["PBEsol single point, 2 runs (5 atoms, spin-polarised): 9 s (128 k-points) and 18 s (1,125 k-points) on 4 vCPUs (Intel Xeon).", "PBEsol relaxation (5 atoms, 512 k-points, spin-polarised, 7 steps): 47 s on 4 vCPUs (Intel Xeon).", "PBEsol DFPT electron–phonon coupling with its ground state and Boltzmann resistivity, stopped early after an imaginary phonon (5 atoms, 432 k-points, 16-point q-mesh, spin-polarised): 43 min on 16 vCPUs (Intel Xeon).", "Together these used 12 vCPU-hours."]}}